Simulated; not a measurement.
{"formula": "MgBrCl", "space_group": "P2_1/m", "property": "relaxed structure and formation energy", "method": {"name": "r²SCAN+rVV10", "program": "dft", "known_error": "On layered crystals in our tests, it missed measured formation enthalpies by 0.08 eV per atom and volumes by 1.9% on average. Its competing phases and elements may have used any of our builds. Put on one zero, their energies agreed within 0.13 meV per atom in nine of ten, but about one magnetic run in fifty ended in another state."}, "notes": ["A learned potential took the relaxation's first steps, and DFT finished it. No distortion of lower symmetry was looked for, except any that an order of spins or orbitals brings, so the crystal may be unstable against one.", "The hull is built from a list of measured and predicted phases of these elements, in the same method. Most of those were relaxed by a learned potential and then loosely by DFT, which in a few left the potential's cell as it was.", "The formation energy is relative to hcp Mg, solid Br₂ and Cl₂ molecules.", "The gap of a halide in r²SCAN+rVV10 is typically 25 to 35% too narrow, by our tests."], "values": {"formation_energy_eV_per_atom": -1.964, "energy_above_hull_meV_per_atom": 6, "cohesive_energy_eV_per_atom": 3.5, "band_gap_eV": 5.47, "gap_is_direct": true, "least_direct_gap_eV": 5.47, "density_g_per_cm3": 3.15, "volume_Å3_per_atom": 24.56, "magnetic_order": "none", "dimensions_of_bonding": 2, "is_polar": false, "nearest_neighbours_Å": {"Mg–Cl": 2.51, "Mg–Br": 2.66}, "neighbours": {"Mg": "3 Cl at 2.51 Å and 3 Br at 2.66 Å [MgCl₃Br₃ octahedron, angles 87 to 96°]", "Br": "3 Mg at 2.66 Å", "Cl": "3 Mg at 2.51 Å"}, "shortest_distances_of_other_pairs_Å": {"Mg–Mg": 3.65}, "lowest_mixture_of_other_formulas": [{"formula": "MgBr2", "space_group": "P-3m1", "share_of_atoms": 0.5, "formation_energy_eV_per_atom": -1.71, "structure_is_from": "the Materials Project"}, {"formula": "MgCl2", "space_group": "R-3m", "share_of_atoms": 0.5, "formation_energy_eV_per_atom": -2.229, "structure_is_from": "the Materials Project"}], "energy_above_that_mixture_meV_per_atom": 6}, "structure": {"cell": {"a": 6.446, "b": 3.73, "c": 6.132, "beta": 91.36}, "sites": [["Mg", "2e", 0.2437, 0.25, 0.0037], ["Br", "2e", 0.59, 0.25, 0.2472], ["Cl", "2e", 0.9129, 0.25, 0.7797]], "relaxed_in": "r²SCAN+rVV10", "before_relaxation": {"source": "a calculated one from the Alexandria database", "space_group": "P2_1/m", "cell": {"a": 6.531, "b": 3.778, "c": 6.981, "beta": 91.66}, "sites": [["Mg", "2e", 0.2444, 0.25, 0.0003], ["Br", "2e", 0.5889, 0.25, 0.2212], ["Cl", "2e", 0.9098, 0.25, 0.808]]}}, "notes_on_the_results": {"notes": ["Through its 3 Br and 3 Cl, Mg shares edges with 6 Mg.", "The strongest bonds, judged by their lengths, form layers, and the shortest contact between those is Br–Br at 3.82 Å.", "Another structure of this formula, one from Alexandria in space group C2/m, lies 2 meV per atom below the crystal, which counts as a tie, and has nearly the same volume.", "No moments survive from a start with parallel spins.", "The band gap is direct, at Γ."]}, "run_times": {"relaxation_and_ground_state": ["The learned potential PET-MAD, first guess at the structure, which DFT may not use (6 atoms): 10 s on 4 vCPUs (AMD EPYC).", "r²SCAN+rVV10 single point (6 atoms, 54 k-points, spin-polarised): 9 s on 4 vCPUs (AMD EPYC).", "r²SCAN+rVV10 relaxation (6 atoms, 54 k-points, 7 steps): 13 s on 4 vCPUs (AMD EPYC).", "r²SCAN+rVV10 relaxation (6 atoms, 240 k-points, 3 steps): 5 s on 16 vCPUs (AMD EPYC).", "r²SCAN+rVV10 single point with band energies, 2 runs (6 atoms, 60 k-points): 6 s (bands at 140 k-points) and 6 s (bands at 5 k-points) on 4 vCPUs (AMD EPYC).", "Together these used 4.3 vCPU-minutes."]}}